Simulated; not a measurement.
{"formula": "MgCrTiS4", "space_group": "Imma", "property": "electric field gradients and quadrupole couplings", "method": {"name": "r²SCAN", "program": "dft", "known_error": "In our tests on 74 crystals, none a known magnet or with a U, 83 quadrupole couplings lay typically 10% from the measured ones, but small ones can be far off, and in four salts with nearly degenerate d orbitals Fe's Mössbauer splittings were mostly 1.6 to 3 times too large."}, "notes": ["The gradients are for atoms at rest. Vzz is the tensor's principal value of largest size. A coupling is the size of eQVzz/h, for the isotope's tabulated quadrupole moment Q (Stone, IAEA, INDC(NDS)-0833, 2021). A site's number counts its element's sites in the structure's order.", "The gradients are those of the magnetic state, whose order, uneven filling of the orbitals or slight distortion can give a site a gradient or an asymmetry that the structure's symmetry forbids. Where it makes a site's atoms differ, the largest is given. An NQR line leaves out the hyperfine field of that order, which would split it.", "The remaining notes are on the crystal's structure and ground state.", "Without a U, r²SCAN can turn an insulating sulfide or selenide with moments into a metal, as r²SCAN did GaV₄S₈ in our tests, though most such metals had no gap in HSE06 either.", "r²SCAN can give a metal moments that are too large, or that the real one lacks, and can choose the wrong order."], "caution": "Some of these results are doubtful; see the notes after them.", "structure": {"cell": {"a": 7.221, "b": 7.317, "c": 10.313}, "sites": [["Mg", "4e", 0, 0.25, 0.6261], ["Cr", "4a", 0, 0, 0], ["Ti", "4c", 0.25, 0.25, 0.25], ["S", "8h", 0, 0.0175, 0.2363], ["S", "8i", 0.2245, 0.25, 0.0089]], "relaxed_in": "r²SCAN", "starting_structure": "a calculated one from the Materials Project"}, "values": {"sites": {"Mg": {"Vzz_1e21_V_per_m2": 0.12, "asymmetry": 0.61, "isotope": "25Mg", "quadrupole_coupling_size_MHz": 0.596, "highest_NQR_line_MHz": 0.168}, "Cr": {"Vzz_1e21_V_per_m2": -0.82, "asymmetry": 0.39, "isotope": "53Cr", "quadrupole_coupling_size_MHz": 2.96, "highest_NQR_line_MHz": 1.52}, "Ti": {"Vzz_1e21_V_per_m2": -6.28, "asymmetry": 0.4, "Vzz_axis": "at 53° to its shortest bond (to S)", "isotope": "49Ti", "quadrupole_coupling_size_MHz": 37.5, "highest_NQR_line_MHz": 7.91}, "S1": {"Vzz_1e21_V_per_m2": 2.84, "asymmetry": 0.02, "isotope": "33S", "quadrupole_coupling_size_MHz": 4.77, "highest_NQR_line_MHz": 2.39}, "S2": {"Vzz_1e21_V_per_m2": -3.14, "asymmetry": 0.51, "isotope": "33S", "quadrupole_coupling_size_MHz": 5.27, "highest_NQR_line_MHz": 2.75}}}, "ground_state": {"method": "r²SCAN", "program": "dft", "energy_above_hull_meV_per_atom": 48, "magnetic_order": "ferromagnetic"}, "notes_on_the_results": {"notes": ["At Mg, Cr, S1 and S2, a coarser mesh of k-points may change the gradient by up to a quarter, or by 0.04 × 10²¹ V/m² where it is small."]}, "run_times": {"this_property": ["r²SCAN single point with electric field gradients, 2 runs (14 atoms, spin-polarised): 28 s (7×7×7 k-mesh) and 49 s (9×9×9 k-mesh) on 16 vCPUs (AMD EPYC)."]}}